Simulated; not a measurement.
{"formula": "Cs2BaNpSe4", "space_group": "P2/m", "property": "refractive index and optical absorption", "method": {"name": "r²SCAN+rVV10 by independent particles, moved to HSE06's gap, without excitons, local fields, phonons or spin–orbit coupling", "program": "dft", "known_error": "We have no test on magnets, and in our tests on 54 other crystals with direct gaps over 1.2 eV, it missed the refractive index measured below the gap by 3% on average."}, "notes": ["Spin–orbit coupling, which is left out, splits a partly filled f shell, and may change the gap and this spectrum markedly.", "The onsets share the error of HSE06's gap. We have no test on such magnets, and in our tests on four magnetic dioxides of actinides HSE06 missed the measured gap by 0.3 eV on average.", "Coordinates of k are in the reciprocal axes of the conventional cell.", "The remaining notes are on the crystal's structure and ground state.", "A partly filled 5f shell has several states in r²SCAN, and a calculation can end in one that is up to 0.1 eV per atom above the lowest, with another gap and another ranking of the magnetic orders.", "The ground state's moments on neptunium are the spins alone, without the orbital moments that spin–orbit coupling brings. The real moments on neptunium, and their order, may be quite different, or they may vanish.", "r²SCAN puts the filled 5f levels of neptunium too high and the empty ones too low, so the real gap may be much wider than r²SCAN's.", "r²SCAN+rVV10 can choose the wrong magnetic order, or give one to a crystal that really has none."], "caution": "Some of these results are doubtful; see the notes after them.", "structure": {"cell": {"a": 7.964, "b": 4.433, "c": 8.62, "beta": 106.87}, "sites": [["Cs", "1a", 0, 0, 0], ["Cs", "1e", 0.5, 0.5, 0], ["Ba", "1f", 0, 0.5, 0.5], ["Np", "1g", 0.5, 0, 0.5], ["Se", "2m", 0.2715, 0, 0.6939], ["Se", "2n", 0.2979, 0.5, 0.3135]], "relaxed_in": "r²SCAN+rVV10", "starting_structure": "a calculated one from the Alexandria database"}, "values": {"refractive_index_at_long_wavelengths": 2.22, "electronic_permittivity": 4.95, "refractive_index_at_589_nm": 2.45, "refractive_index_at_589_nm_by_polarisation": {"at 45° from c": 2.25, "at 28° from a": 2.52, "along b": 2.58}, "birefringence_at_long_wavelengths": 0.169, "birefringence_at_589_nm": 0.331, "abbe_number": null, "onset_of_direct_absorption_at_1_per_μm_eV": 1.97, "onset_above_band_gap_eV": 0.22, "onset_of_direct_absorption_at_10_per_μm_eV": 2.52, "direct_absorption_at_589_nm_per_μm": 1.3, "efficiency_of_an_ideal_solar_cell_0.5_μm_thick_by_direct_absorption_percent": 19.7}, "ground_state": {"method": "r²SCAN+rVV10", "program": "dft", "energy_above_hull_meV_per_atom": 16, "magnetic_order": "ferromagnetic", "kind_of_order_is_decided_in_this_method": false}, "notes_on_the_results": {"notes": ["Every transition is moved up by 1.03 eV, which makes the least direct gap 1.90 eV, as in HSE06. The band gap in HSE06 is 1.75 eV, and without phonons nothing is absorbed between the two.", "The transition across r²SCAN+rVV10's least direct gap, at the zone-boundary point k = (0.5, 0.5, −0.5), is forbidden or nearly so: its Kane energy 2|p|²/m is under 0.01 eV. The first transition at that point whose mean Kane energy is 1 eV or more lies 1.28 eV higher.", "Some polarisation reaches 1 per μm at 1.95 eV, and at 2.22 eV all of them do, a spread of 0.27 eV. The first polarisation lies at 6° from a and the last at 49° from c, 63° apart.", "Up to 9 eV, the mean ε₂, smoothed by 0.1 eV, has peaks of 2.4 at 2.7 eV, 4.4 at 4.9 eV and 6.4 at 7.9 eV.", "Light of 589 nm lies above the direct gap, so the index there is the real part of a complex one, which we haven't tested and which can change fast with the wavelength. The mean index rises by 0.1574 from 656 to 486 nm, for an Abbe number of 9.3, which doesn't count, since the crystal absorbs at or near those wavelengths.", "Sunlight (AM1.5G) offers 21.1 mA/cm² above the band gap of 1.75 eV, of which a film 500 nm thick on a mirror, with no reflection at its front, absorbs 14.9 by direct transitions. With only the radiative loss of a perfect absorber with that gap, a film's efficiency would be 19.7%. That is as uncertain as the absorption near the edge.", "The shift exceeds the gap that it corrects, so the strength of the absorption near the edge is uncertain. Where that absorption is strong, the index is uncertain too, even at long wavelengths. In a magnet one shift for all transitions is crude, and those within an ion's own shell, which colour many such crystals, are missing. With Np, spin–orbit coupling could lower the edge by anything from almost nothing to about 1.2 eV, and no value from this spectrum is corrected for that. If p, d or f levels of Np form a band edge, spin–orbit coupling mixes them, which can brighten a weak or forbidden transition, though not one that parity forbids, and can shrink the spread between polarisations. r²SCAN+rVV10 misplaces the f levels of Np, so the transitions from or to them are unreliable.", "The remaining notes are on the crystal's structure and ground state.", "The magnetic order is undecided, since the lowest states are too close to rank with confidence."]}, "run_times": {"this_property": ["HSE06 single point with band energies, 2 runs (8 atoms, 45 k-points, bands at 10 k-points, spin-polarised): 10 to 16 min each on 16 vCPUs (Intel Xeon).", "PBEsol+U single point, 2 runs (8 atoms, 12 k-points, spin-polarised): 7 to 16 s each on 4 vCPUs (AMD EPYC).", "PBEsol+U search for the lowest filling of the orbitals (8 atoms, 12 k-points, spin-polarised, light settings): 60 s on 4 vCPUs (AMD EPYC).", "r²SCAN+rVV10 single point with independent-particle optics, 2 runs (8 atoms, 140 k-points, spin-polarised): 39 s (1 k-point for the optics, 32 empty bands) and 9.0 min (67 empty bands, k·p interpolation between the k-points) on 16 vCPUs.", "Together these used 9.7 vCPU-hours."]}}